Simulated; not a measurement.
{"formula": "CaAgAu2Al2", "space_group": "P-3m1", "property": "Mössbauer parameters", "of": {"nucleus": "197Au"}, "method": {"name": "r²SCAN", "program": "dft", "known_error": "Those of linear gold(I) were 11 to 38% too small, and those of square-planar gold(III) up to 1.9 mm/s off, most of all where the measured one is near zero."}, "notes": ["Spin–orbit coupling is left out, which can move the gradients at and beside Au. In our tests it moved some heavy elements' by next to nothing, and Bi's in Bi₂Se₃ by over half.", "The line was fitted to shifts from −1.47 to +2.45 mm/s, so one outside that range may be further off."], "values": {"sites": {"Au": {"isomer_shift_mm_per_s": null, "quadrupole_splitting_mm_per_s": 1.29, "Vzz_1e21_V_per_m2": 12.1, "asymmetry": 0, "Vzz_axis": "along c (towards a neighbouring Al)"}}}, "structure": {"cell": {"a": 4.42, "c": 6.991}, "sites": [["Ca", "1a", 0, 0, 0], ["Ag", "1b", 0, 0, 0.5], ["Au", "2d", "1/3", "2/3", 0.2824], ["Al", "2d", "1/3", "2/3", 0.6748]], "relaxed_in": "r²SCAN", "starting_structure": "a calculated one from the Alexandria database"}, "ground_state": {"method": "r²SCAN", "program": "dft", "energy_above_hull_meV_per_atom": 30, "magnetic_order": "none"}, "notes_on_the_results": {"notes": ["The parameters are for atoms at rest. Velocities are for the γ ray of 77.3 keV. The splitting has the sign of eQVzz, for the ground level's tabulated quadrupole moment Q of +547 mb (Stone, IAEA, INDC(NDS)-0833, 2021).", "At Au the isomer shift comes out as +5.65 mm/s.", "By Löwdin's projections in the DFT code, Au's d orbitals hold 9.61 electrons, and dxy + dx²−y² − (dxz + dyz)/2 − dz² is −0.05, with z along the axis of Vzz. These counts move charge from anions to cations, so they compare only between sites with like neighbours, and to about 0.03 electron. A positive imbalance makes Vzz more positive, but uneven p orbitals, which aren't counted, often outweigh it.", "The isomer shift is against a source in Pt, from the density at the nucleus by a straight line that is fitted to the measured shifts of 12 sites. It misses those by nearly a fifth of their range, so the shift isn't given as a value."]}, "run_times": {"this_property": ["r²SCAN single point with electric field gradients (6 atoms, 3,600 k-points): 38 s on 4 vCPUs (Intel Xeon).", "r²SCAN single point with electric field gradients on a coarser k-mesh as a check (6 atoms, 1,944 k-points): 35 s on 4 vCPUs (Intel Xeon).", "r²SCAN single point (6 atoms, 847 k-points): 14 s on 4 vCPUs (AMD EPYC).", "Together these used 5.8 vCPU-minutes."]}}